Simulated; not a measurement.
{"formula": "Rb4CdCl6", "space_group": "R-3c", "property": "pair of antisites", "of": {"defect": "Cd and Rb on each other's sites", "charge": 0}, "method": {"name": "r²SCAN+rVV10 supercell, relaxed in a fixed cell", "program": "dft", "known_error": "It wasn't checked against measurement; in our tests larger cells changed it by up to 0.52 eV, and may change it by more where the two atoms aren't neighbours or leave their sites."}, "notes": ["Two nearby atoms of unlike elements, from among Cd and Rb, were exchanged in a supercell of 66 atoms that repeats every 12.3 Å, and all atoms were relaxed in the fixed cell.", "Only the neutral defect was calculated, though in a crystal with a gap a charged one may cost less.", "An element's sites are numbered in the order in which the structure lists them.", "The remaining notes are on the crystal's structure and ground state.", "The gap of a halide in r²SCAN+rVV10 is typically 25 to 35% too narrow, by our tests."], "values": {"energy_to_exchange_two_nearby_atoms_eV": 1.27}, "structure": {"cell": {"a": 12.319, "c": 15.5}, "sites": [["Rb", "6a", 0, 0, 0.25], ["Rb", "18e", 0.374, 0, 0.25], ["Cd", "6b", 0, 0, 0], ["Cl", "36f", 0.0281, 0.1884, 0.401]], "relaxed_in": "r²SCAN+rVV10", "starting_structure": "a measured one from the Crystallography Open Database"}, "ground_state": {"method": "r²SCAN+rVV10", "program": "dft", "energy_above_hull_meV_per_atom": 0, "magnetic_order": "none"}, "notes_on_the_results": {"notes": ["The cheapest pair is Cd–Rb1 (3.87 Å), whose exchange takes 1.27 eV.", "The mean distance to the atoms that were nearest to each site goes from 2.66 to 3.08 Å with Rb on Cd's site (6 Cl) and from 3.19 to 2.71 Å with Cd on Rb1's site (6 Cl, which end at 2.62 to 2.79 Å). The distances that shorten by 0.4 Å or more, to under 3.6 Å, are 3 Cd–Cl from 3.19 to 2.62 Å, 3 Cd–Cl from 3.19 to 2.79 Å and 3 Cl–Cl from 4.72 to 3.59 Å. In all, 3 Cl move by 0.9 Å.", "The crystal's gap in r²SCAN+rVV10 is 4.66 eV, and the swap leaves no level deep in it, and no free electrons or holes. Its filled levels lie up to about 0.1 eV above the valence band.", "A learned potential (PET-OMat) gave DFT its first guesses, and found no other low minimum by pushing the atoms around this pair, leaving aside any in which it goes back. Also relaxed: Cd–Rb2 (4.09 Å) from its first guess, 0.53 eV higher; Cd–Rb2 (4.09 Å) from a pushed guess, 0.65 eV higher."]}, "run_times": {"this_property": ["The learned potential PET-OMat, relaxations of a supercell with an antisite pair (66 atoms, 2 defect positions): 45 s on 16 vCPUs (Intel Xeon).", "r²SCAN+rVV10 relaxation in a fixed cell, 4 runs (66 atoms, 9 k-points): from 32 s (4 steps) to 1.7 min (9 steps) on 16 vCPUs (AMD EPYC), summing to 3.9 min.", "r²SCAN+rVV10 single point, 7 runs (66 atoms, 9 k-points): from 23 s to 75 s (spin-polarised) on 16 vCPUs (AMD EPYC), summing to 6.2 min.", "r²SCAN+rVV10 single point (22 atoms, 27 k-points): 13 s on 4 vCPUs (AMD EPYC).", "Together these used 2.9 vCPU-hours.", "Its runs, timed or not, include those on the perfect crystal."]}}